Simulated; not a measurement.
{"formula": "Sn(AsO4)F", "space_group": "Pnma", "property": "relaxed structure and formation energy", "method": {"name": "r²SCAN", "program": "dft", "known_error": "On oxides and halides in our tests, it missed measured formation enthalpies by 0.07 eV per atom and volumes by 1% on average. Its competing phases and elements may have used any of our builds. Put on one zero, their energies agreed within 0.13 meV per atom in nine of ten, but about one magnetic run in fifty ended in another state."}, "notes": ["A learned potential took the relaxation's first steps, and DFT finished it. No distortion of lower symmetry was looked for, except any that an order of spins or orbitals brings, so the crystal may be unstable against one.", "The values with spin–orbit coupling rest on a further run, with no atom moved. All the others leave it out.", "The hull is built from a list of measured and predicted phases of these elements, in the same method. Most of those were relaxed by a learned potential and then loosely by DFT, which in a few left the potential's cell as it was.", "A label such as O1 counts that element's sites, in the structure's order.", "Our list of phases has no other structure of this formula, so none was compared.", "The gap in r²SCAN is typically 20 to 30% too narrow, by our tests."], "structure": {"cell": {"a": 7.867, "b": 6.596, "c": 7.503}, "sites": [["Sn", "4c", 0.1234, 0.25, 0.2479], ["As", "4c", 0.3732, 0.25, 0.8711], ["O", "4c", 0.0532, 0.25, 0.5062], ["O", "4c", 0.1934, 0.25, 0.9911], ["O", "8d", 0.1262, 0.5519, 0.2312], ["F", "4c", 0.3732, 0.25, 0.3324]], "relaxed_in": "r²SCAN", "before_relaxation": {"source": "a guess, made by putting other elements into another crystal's structure, and relaxing or resizing it with learned potentials", "space_group": "Pnma", "cell": {"a": 7.902, "b": 6.586, "c": 7.52}, "sites": [["Sn", "4c", 0.1246, 0.25, 0.2486], ["As", "4c", 0.3735, 0.25, 0.8715], ["O", "4c", 0.0534, 0.25, 0.5069], ["O", "4c", 0.1942, 0.25, 0.9912], ["O", "8d", 0.1263, 0.5523, 0.2304], ["F", "4c", 0.3743, 0.25, 0.3319]]}}, "values": {"formation_energy_eV_per_atom": -1.719, "energy_above_hull_meV_per_atom": 0, "cohesive_energy_eV_per_atom": 4.34, "band_gap_eV": 3.0, "gap_is_direct": true, "least_direct_gap_eV": 3.0, "density_g_per_cm3": 4.72, "volume_Å3_per_atom": 13.91, "magnetic_order": "none", "formation_energy_with_spin_orbit_eV_per_atom": -1.715, "band_gap_with_spin_orbit_eV": 3.01, "least_direct_gap_with_spin_orbit_eV": 3.01, "dimensions_of_bonding": 3, "is_polar": false, "nearest_neighbours_Å": {"As–O": 1.68, "Sn–O": 2.0, "Sn–F": 2.06}, "neighbours": {"Sn": "4 O (3 at 2.00 and 1 at 2.02 Å) and 2 F at 2.06 and 2.07 Å [SnO₄F₂ octahedron, angles 86 to 94°]", "As": "4 O (3 at 1.68 and 1 at 1.69 Å) [AsO₄ tetrahedron, angles 102 to 114°]", "O1": "1 As at 1.69 Å and 1 Sn at 2.02 Å (As–O–Sn 139°)", "O2": "1 As at 1.68 Å and 1 Sn at 2.00 Å (As–O–Sn 138°)", "O3": "1 As at 1.68 Å and 1 Sn at 2.00 Å (As–O–Sn 138°)", "F": "2 Sn at 2.06 and 2.07 Å (145° apart)"}, "shortest_distances_of_other_pairs_Å": {"Sn–Sn": 3.93}, "lowest_mixture_of_other_formulas": [{"formula": "SnAs2O7", "space_group": "P2_1/c", "share_of_atoms": 0.714, "formation_energy_eV_per_atom": -1.457, "structure_is_by_analogy": true}, {"formula": "SnF4", "space_group": "I4/mmm", "share_of_atoms": 0.179, "formation_energy_eV_per_atom": -2.623, "structure_is_from": "the Materials Project"}, {"formula": "SnO2", "space_group": "P4_2/mnm", "share_of_atoms": 0.107, "formation_energy_eV_per_atom": -1.869, "structure_is_from": "the Materials Project"}], "energy_above_that_mixture_meV_per_atom": -10}, "notes_on_the_results": {"notes": ["Through its 4 O and 2 F, Sn shares corners with 2 Sn (Sn–F–Sn 145°) and 4 As. Through its 4 O, As shares corners with 4 Sn.", "The formation energy is relative to grey Sn, black As (not its usual form), O₂ molecules and F₂ molecules.", "The relaxed crystal is itself among the listed phases, one built by analogy with a form of SnPO₄F.", "No moments survive from a start with parallel spins.", "The band gap is direct, at Γ."]}, "run_times": {"relaxation_and_ground_state": ["The learned potential PET-MAD, first guess at the structure, which DFT may not use (28 atoms): 13 s on 4 vCPUs (AMD EPYC).", "r²SCAN single point, 2 runs (28 atoms): 13 s (3×3×3 k-mesh) and 37 s (36 k-points, spin-polarised) on 4 vCPUs (AMD EPYC).", "r²SCAN single point (28 atoms, 120 k-points): 10 s on 16 vCPUs (AMD EPYC).", "r²SCAN relaxation (28 atoms, 36 k-points, 6 steps): 16 s on 16 vCPUs (AMD EPYC).", "r²SCAN single point with band energies (28 atoms, 36 k-points, bands at 66 k-points): 16 s on 16 vCPUs (AMD EPYC).", "r²SCAN single point with band energies (28 atoms, 36 k-points, bands at 9 k-points): 11 s on 4 vCPUs (AMD EPYC).", "r²SCAN+SOC single point with band energies (28 atoms, 3×3×3 k-mesh, bands at 12 k-points): 31 s on 16 vCPUs (AMD EPYC).", "Together these used 24 vCPU-minutes."]}}